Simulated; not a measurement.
{"material": "an amorphous solid of 62.5% Al₂O₃, 37.5% P₂O₅ by moles", "nominal_atomic_percent": {"Al": 21.74, "O": 65.22, "P": 13.04}, "how_its_cells_were_made": "The learned potential PET-MAD-S 1.6 cooled 6 melts of about 100 atoms (starting temperature 3800 to 4000 K) at 83 to 89 K/ps, with its pressure corrected to DFT's, to 45% of their starting temperature, and then to 300 K in a few ps. VASP, in r²SCAN+rVV10 without spin, then relaxed each glass's atoms and volume at 0 K. Springs kept the hot anions from pairing. So fast a quench leaves more disorder than a real glass has, and the composition may really crystallise or unmix.", "cell": "Number 2 of 6. One cell's values scatter about the glass's.", "atoms_in_the_cell": {"Al": 23, "O": 67, "P": 13}, "structure": {"method": "A learned potential's quench, last relaxed in r²SCAN+rVV10 by our DFT code.", "cubic_cell_side_angstrom": 11.022, "positions_angstrom": {"Al": [[1.78, 4.98, 10.28], [1.74, 7.58, 3.78], [8.58, 6.6, 0.56], [1.83, 1.13, 1.13], [7.53, 8.68, 9.48], [1.46, 3.79, 2.27], [3.79, 2.55, 8.72], [5.36, 3.16, 6.02], [5.31, 0.12, 5.65], [3.86, 5.07, 3.81], [3.06, 2.12, 4.42], [0.39, 8.58, 1.06], [7.09, 0.83, 3.17], [10.49, 10.4, 5.84], [3.32, 9.92, 7.79], [9.24, 5.15, 6.6], [4.43, 5.29, 7.02], [3.66, 3.39, 0.15], [10.07, 1.75, 8.74], [6.96, 8.82, 4.4], [3.48, 8.24, 1.41], [7.17, 5.92, 3.1], [5.12, 1.3, 0.67]], "O": [[7.51, 4.35, 3.78], [10.58, 6.21, 6.39], [8.91, 6.2, 2.44], [0.85, 2.25, 1.93], [3.88, 9.46, 2.66], [11.01, 7.1, 3.55], [9.88, 2.95, 10.0], [2.68, 1.51, 7.77], [2.76, 3.68, 9.61], [9.23, 4.6, 8.25], [5.5, 10.68, 0.23], [1.78, 10.57, 1.88], [3.98, 10.29, 6.27], [0.15, 5.06, 9.76], [1.88, 2.49, 5.67], [4.77, 2.22, 10.16], [10.37, 10.73, 4.13], [6.53, 0.54, 6.88], [10.69, 8.73, 6.37], [0.05, 4.86, 2.5], [0.99, 7.38, 8.0], [8.47, 1.53, 8.09], [7.73, 7.46, 8.22], [4.39, 10.55, 9.04], [1.71, 10.1, 8.51], [4.99, 4.59, 0.24], [7.86, 6.14, 6.14], [7.05, 3.37, 6.03], [7.74, 10.23, 8.66], [5.66, 6.46, 7.27], [0.31, 2.41, 7.67], [9.34, 3.84, 5.41], [6.08, 1.62, 2.05], [6.32, 10.55, 4.27], [10.58, 0.14, 9.17], [6.76, 8.42, 6.13], [2.4, 6.59, 9.86], [3.4, 8.15, 8.09], [8.65, 8.98, 3.92], [8.86, 5.13, 10.67], [4.56, 6.93, 1.04], [8.0, 1.96, 4.23], [6.88, 5.99, 1.21], [5.26, 5.11, 2.68], [10.25, 9.4, 2.03], [4.69, 1.82, 5.18], [4.7, 3.58, 7.6], [3.45, 1.89, 1.14], [0.83, 0.36, 6.39], [4.58, 4.66, 5.36], [1.82, 7.91, 1.81], [1.83, 9.35, 4.08], [2.88, 5.78, 7.57], [0.53, 9.32, 10.53], [3.03, 6.49, 3.56], [1.63, 7.33, 5.6], [8.89, 10.74, 6.47], [6.49, 7.37, 3.64], [3.59, 9.12, 10.91], [2.85, 3.62, 3.46], [5.81, 8.64, 9.87], [2.32, 4.49, 0.88], [1.58, 0.63, 10.48], [8.45, 11.0, 2.47], [10.59, 6.9, 1.01], [8.39, 8.1, 10.83], [2.99, 0.54, 3.76]], "P": [[9.77, 4.44, 9.67], [2.48, 7.02, 8.39], [2.62, 10.23, 3.13], [8.0, 3.36, 4.82], [7.0, 7.14, 6.93], [7.89, 0.22, 7.53], [4.83, 9.74, 10.26], [0.87, 10.54, 9.69], [5.35, 5.67, 1.23], [10.47, 6.24, 2.44], [9.43, 10.04, 3.13], [0.43, 7.43, 6.49], [1.41, 1.68, 6.88]]}}, "density": {"method": "The volume that VASP's r²SCAN+rVV10 gave after the learned potential's quench.", "known_error": "It was 4% from the measured density (root mean square) in 45 oxide glasses and dense films.", "g_per_cm3": 2.6}, "thermal_conductivity": {"method": "Calculated by the harmonic theory of Allen and Feldman, in r²SCAN+rVV10 without spin, by our plane-wave PAW DFT code. That relaxed the cell's atoms again at its volume, to 0.003 eV/Å, and found its force constants by perturbation theory, at 500 eV and Γ. They were interpolated to 4×4×4 wavevectors, with the long-ranged forces of the Born charges. A mode's diffusivity sums its couplings to the others by the heat flux, and we gave that sum's delta function a Gaussian's standard deviation of 1.5 meV, which is four spacings of the lower half of the modes. The modes have Bose–Einstein statistics, and the structure is frozen at every temperature. Anharmonicity, the long free paths of sound waves, any electrons' heat and a film's interfaces are left out.", "known_error": "It usually reads low, and it failed its check on films. For about 55 bulk oxide glasses at room temperature, it gave a median 0.8 of the measured value, and 0.65 to 1.1 for eight in ten. About a quarter of those were measured as diffusivities, which we multiplied by our own heat capacities. For 19 oxide and nitride films the median was 0.8 too, but that range was 0.5 to 1.6, and it predicted the changes between one laboratory's films no better than assuming none. In–Zn and In–Ga–Zn oxides read 0.45 to 0.75, and no oxide of Hf or Zr could be checked. Other temperatures are nearly unchecked, and the cold values can be much lower still, as Si₃N₄'s was at 100 K.", "at_300_k_w_per_m_k": 0.848, "along_x_y_and_z_at_300_k_w_per_m_k": [0.806, 0.942, 0.797], "by_temperature_w_per_m_k": {"100 K": 0.414, "150 K": 0.577, "200 K": 0.695, "250 K": 0.782, "300 K": 0.848, "400 K": 0.938, "500 K": 0.994, "600 K": 1.03}}, "dielectric_response": {"method": "Perturbation theory in r²SCAN+rVV10 by our DFT code, on a shifted 2×2×2 mesh, with the ions' part from the harmonic modes at Γ. One soft mode can dominate that part in a cell.", "known_error": "These weren't themselves checked against measurements. In 356 oxide cells both constants were a median 2% above those of a method in VASP, whose static constant erred by about 25% against measured oxides. That one was 1.6 to 1.8 times too high for five of nine films with much La or Zr, and only 0.4 to 0.6 of the four highest measured constants, those of Nb₂O₅, SrTa₂O₆, LaLuO₃ and a bismuth borate.", "electronic_dielectric_constant": 2.37, "static_dielectric_constant": 5.12, "mean_born_charges_e": {"Al": 2.75, "O": -1.63, "P": 3.5}}, "run_times": ["r²SCAN+rVV10 relaxation, perturbation theory with a field and Allen–Feldman sums in our DFT code (103 atoms): 349 s on 16 vCPUs (AMD EPYC)."]}